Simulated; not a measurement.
{"material": "amorphous SiO₂/largely crystalline HfO₂ with an oxide layer of 75% Pm and 25% Ce", "family": "dipole layers between amorphous silica and largely crystalline hafnia", "design": {"dopant": "Ce", "codopant": "Pm", "share": 75}, "added_cations_1e14_per_cm2": {"Ce": 1.81, "Pm": 5.44}, "method": "Learned potentials made this structure. NEP89 quenched the two films, and PET-MAD relaxed them, and then, with every mass set to 25 u, melted the middle of the stack at 5000 K, held it at 3200 K for 4.5 ps, cooled it to 1400 K in 9 ps and then to 100 K, and relaxed it. r²SCAN in our DFT code at 500 eV (PAW, Γ point, dipole correction) then relaxed it for up to 12 steps, towards 0.12 eV/Å. Atoms tagged 0 stayed where the potentials put them, and those tagged 2 moved as one body. The undoped stacks' and crystalline oxides' values were calculated beforehand in our DFT code, with the same PAW files. A threshold shift is the vacuum step of a blank, which is the same stack with a layer of HfO₂, less this stack's. The learned potential is poor for open 4f shells, so it melted La in place of Pm, and only the DFT relaxation tells the two apart. There Pm is trivalent, with its 4f electrons held in the core, so their levels are left out of the gap.", "check_against_measurements": "This method missed its check: for six elements, differences between mean shifts were 0.32 V off, where 0.25 was allowed and predicting no change gives 0.44. That supports a large change's direction, and not its size. The other quantities are unchecked. No measured shift was compared for Ce. No measured shift was compared for Pm.", "limits": "There is no silicon channel, gate metal or fixed charge, and the layer was put at the interface by hand. The potentials have no explicit long-range electrostatics. PET-MAD's energies favour large dipoles more than r²SCAN's do, so it probably exaggerates differences between layers. The slab's free faces can set its gap. The melt's height is fixed by an assumed volume for each oxide, which the added thickness mostly repeats.", "note": "This is one small glass. Its step scatters from glass to glass by 0.6 to 1.2 V, depending on the layer, so only the mean of many is a prediction. A state's shares are as our DFT code divides it among the atoms, and another division would give other shares.", "caution": "Some of these results are doubtful; see the notes after them.", "zero_of_the_shifts": "The blank only adds HfO₂ to HfO₂, which should shift nothing, yet its vacuum step lies 0.26 ± 0.05 V from that of the stack with no layer, for an unknown cause. So the zero of these shifts is unsure by about that much, and those from the blank were mostly more negative than the measured ones.", "threshold_shift_of_all_cells_V": {"mean": -0.546, "standard_error": 0.064, "cells": 127, "mean_from_the_stack_with_no_layer": -0.279}, "r2SCAN": {"vacuum_step_hafnia_less_silica_eV": -1.01, "slab_gap_eV": 1.014, "highest_filled_state_shares": {"Si": 0.01, "O": 0.93, "Hf": 0.04, "Pm": 0.02, "Ce": 0.0}, "lowest_empty_state_shares": {"Si": 0.0, "O": 0.04, "Hf": 0.0, "Pm": 0.0, "Ce": 0.96}, "threshold_shift_V": -0.965, "largest_force_left_eV_per_angstrom": 0.094, "dopants": {"Ce": {"effective_coordination_number": 6.04, "oxygen_bond_angstrom": 2.27, "share_of_its_oxygens_on_Si": 0.5, "share_of_its_oxygens_on_Hf": 0.57}, "Pm": {"effective_coordination_number": 5.24, "oxygen_bond_angstrom": 2.362, "share_of_its_oxygens_on_Si": 0.65, "share_of_its_oxygens_on_Hf": 0.42}}, "Si_O_Si_bridges": 37, "oxygens_on_one_Si": 21, "O_O_bonds": 0}, "structure_from_the_learned_potentials": {"cell_angstrom": [10.5, 10.5, 30.0], "elements": "Si Si O O O Si O Si Si O O Si O O Si O O O O O O Si O O Si Si Si Si O O O Si O O O O Si O Si O O O O O Si O O O Si O O Si O Si O O Si O O O Si O Si O O O O O Si O Si O O O O Hf O Hf O Hf O O Hf O Hf Hf O O Hf O O O Hf O Hf O Hf O O O Hf O Hf O Hf Hf O Hf O O O O O O O O O O O O Hf O O O O Hf Hf O O Hf O O O Hf Hf Hf O Hf O O Hf O O O Pm O Pm O O O O Pm O O Ce O O O O O O Ce Pm Pm Pm", "tags": "011011000100011110110110101111011001110111111100100100111010000011000100212111112222122221121212211111221112212111212121221212121222212221112211111111111111111111111", "positions_angstrom": [[5.265, 9.789, 6.498], [8.235, 5.183, 9.164], [4.489, 7.071, 15.206], [4.364, 3.748, 6.903], [9.716, 1.455, 13.268], [1.52, 6.618, 15.6], [2.082, 4.79, 7.553], [4.171, 7.804, 8.511], [0.012, 1.104, 7.225], [5.244, 1.559, 14.887], [4.382, 6.175, 8.231], [0.307, 8.926, 6.233], [2.952, 1.602, 7.708], [0.781, 10.039, 14.361], [3.43, 7.931, 11.59], [9.265, 0.847, 16.284], [8.192, 6.758, 18.596], [5.263, 8.869, 7.875], [7.757, 2.483, 10.199], [10.275, 4.521, 13.226], [6.665, 4.502, 9.024], [4.905, 0.301, 13.945], [1.772, 2.933, 9.479], [0.81, 10.486, 6.336], [2.154, 9.354, 15.024], [8.231, 9.89, 6.47], [6.17, 7.187, 12.461], [8.72, 7.206, 11.225], [4.54, 4.128, 13.668], [4.366, 0.673, 12.445], [0.596, 0.721, 8.723], [7.508, 6.534, 17.144], [2.16, 6.734, 17.062], [3.448, 6.298, 5.862], [4.139, 8.991, 5.572], [7.207, 7.771, 11.344], [2.873, 0.363, 11.885], [5.532, 3.318, 11.3], [2.056, 1.378, 9.041], [4.803, 8.035, 12.45], [9.416, 8.081, 10.053], [1.867, 9.595, 16.602], [8.575, 5.568, 10.716], [7.292, 3.842, 13.347], [0.614, 1.115, 13.921], [1.822, 1.325, 12.767], [1.498, 8.148, 5.442], [10.365, 4.466, 9.03], [10.379, 1.996, 16.675], [6.758, 9.815, 5.812], [2.825, 8.132, 7.653], [6.317, 3.102, 9.886], [8.307, 6.558, 8.323], [2.994, 7.885, 6.045], [3.934, 8.102, 10.05], [2.78, 0.706, 10.304], [5.808, 4.198, 12.675], [8.932, 0.849, 6.862], [2.642, 6.568, 11.828], [9.318, 9.075, 5.544], [3.603, 5.219, 7.123], [0.397, 2.699, 7.114], [4.455, 2.186, 7.509], [5.073, 0.924, 6.672], [5.843, 5.679, 11.997], [2.075, 5.252, 14.955], [5.297, 2.321, 8.908], [10.45, 8.149, 7.652], [1.056, 3.74, 8.223], [6.071, 9.74, 14.096], [9.045, 8.014, 8.481], [8.076, 9.159, 7.903], [2.135, 5.667, 24.498], [0.205, 7.225, 18.931], [9.13, 5.666, 24.495], [9.133, 8.383, 19.565], [3.935, 7.391, 18.867], [3.979, 6.015, 20.425], [5.469, 9.561, 16.947], [7.37, 0.612, 20.348], [9.123, 2.857, 24.554], [2.129, 0.416, 24.504], [0.381, 1.708, 24.132], [0.385, 0.454, 22.548], [9.096, 3.305, 19.062], [9.137, 9.546, 23.035], [9.135, 0.418, 24.506], [0.38, 3.181, 22.746], [3.882, 6.956, 24.13], [0.392, 4.385, 18.989], [9.103, 7.026, 20.978], [5.632, 8.106, 24.557], [7.419, 5.826, 20.46], [5.628, 0.416, 24.491], [2.199, 3.365, 19.006], [7.39, 0.449, 22.548], [2.133, 4.294, 23.027], [3.954, 2.069, 18.977], [3.969, 4.656, 18.935], [5.705, 1.797, 20.698], [5.693, 3.218, 19.21], [9.138, 9.844, 20.975], [9.128, 4.292, 23.028], [7.368, 5.703, 22.548], [0.441, 5.827, 20.452], [3.849, 0.674, 20.467], [0.557, 1.833, 18.173], [5.625, 4.296, 23.031], [2.135, 2.858, 24.555], [9.142, 4.488, 20.847], [2.132, 8.108, 24.556], [9.242, 1.785, 20.39], [2.071, 9.824, 20.84], [5.571, 9.806, 20.743], [7.387, 8.427, 22.745], [7.353, 1.92, 18.73], [5.628, 5.664, 24.509], [0.022, 9.749, 18.79], [3.87, 0.447, 22.543], [1.981, 1.838, 20.421], [5.633, 9.538, 23.027], [5.625, 2.856, 24.555], [2.148, 7.01, 20.576], [3.883, 8.423, 22.738], [2.654, 3.262, 17.065], [3.877, 1.707, 24.124], [5.935, 8.252, 15.485], [3.879, 3.171, 22.73], [5.659, 4.569, 20.894], [7.382, 6.956, 24.132], [0.385, 8.427, 22.735], [0.387, 5.704, 22.543], [7.375, 3.176, 22.736], [0.408, 0.594, 20.353], [0.385, 6.96, 24.126], [2.134, 9.544, 23.029], [3.886, 5.7, 22.546], [5.497, 8.708, 18.82], [2.191, 4.551, 20.86], [3.807, 9.994, 18.824], [7.378, 1.71, 24.126], [9.137, 8.106, 24.558], [5.524, 3.185, 17.099], [7.668, 5.239, 16.184], [9.851, 9.209, 16.373], [2.008, 7.833, 14.595], [7.238, 2.683, 15.795], [9.489, 7.164, 12.607], [9.395, 3.28, 16.901], [6.948, 7.102, 13.88], [7.973, 7.829, 16.192], [4.118, 5.219, 16.468], [5.875, 7.095, 20.309], [5.962, 6.944, 17.393], [8.928, 5.843, 14.246], [0.9, 1.953, 15.332], [7.484, 9.485, 18.986], [10.402, 6.817, 15.611], [2.564, 9.276, 12.002], [7.381, 4.424, 18.951], [3.485, 10.189, 14.655], [2.078, 8.373, 18.788], [3.77, 1.244, 16.8], [2.377, 4.66, 12.86], [9.269, 3.083, 11.756]]}, "structure_after_r2SCAN": {"cell_angstrom": [10.5, 10.5, 30.0], "elements": "Si Si O O O Si O Si Si O O Si O O Si O O O O O O Si O O Si Si Si Si O O O Si O O O O Si O Si O O O O O Si O O O Si O O Si O Si O O Si O O O Si O Si O O O O O Si O Si O O O O Hf O Hf O Hf O O Hf O Hf Hf O O Hf O O O Hf O Hf O Hf O O O Hf O Hf O Hf Hf O Hf O O O O O O O O O O O O Hf O O O O Hf Hf O O Hf O O O Hf Hf Hf O Hf O O Hf O O O Pm O Pm O O O O Pm O O Ce O O O O O O Ce Pm Pm Pm", "tags": "011011000100011110110110101111011001110111111100100100111010000011000100212111112222122221121212211111221112212111212121221212121222212221112211111111111111111111111", "positions_angstrom": [[5.265, 9.789, 6.498], [8.308, 5.134, 9.143], [4.746, 6.701, 15.092], [4.364, 3.748, 6.903], [9.841, 1.379, 13.029], [1.847, 6.652, 15.441], [2.082, 4.79, 7.553], [4.171, 7.804, 8.511], [0.012, 1.104, 7.225], [5.618, 1.365, 14.771], [4.382, 6.175, 8.231], [0.307, 8.926, 6.233], [2.952, 1.602, 7.708], [0.886, 9.976, 14.27], [3.428, 7.8, 11.575], [9.343, 0.781, 16.018], [8.477, 6.501, 18.434], [5.263, 8.869, 7.875], [7.951, 2.543, 9.957], [10.358, 4.497, 13.081], [6.665, 4.502, 9.024], [5.062, 0.168, 13.85], [1.784, 2.933, 9.475], [0.81, 10.486, 6.336], [2.288, 9.364, 14.938], [8.231, 9.89, 6.47], [6.21, 6.981, 12.381], [8.745, 7.171, 11.176], [4.493, 3.903, 13.541], [4.495, 0.556, 12.366], [0.596, 0.721, 8.723], [7.76, 6.352, 17.0], [2.503, 6.59, 16.904], [3.448, 6.298, 5.862], [4.139, 8.991, 5.572], [7.199, 7.643, 11.269], [2.992, 0.274, 11.808], [5.761, 3.074, 11.285], [2.056, 1.378, 9.041], [4.812, 7.759, 12.411], [9.424, 8.096, 10.043], [1.931, 9.456, 16.512], [8.639, 5.532, 10.705], [7.292, 3.637, 13.386], [0.712, 1.04, 13.746], [1.961, 1.252, 12.673], [1.498, 8.148, 5.442], [10.365, 4.466, 9.03], [10.485, 1.9, 16.449], [6.758, 9.815, 5.812], [2.825, 8.132, 7.653], [6.434, 3.048, 9.796], [8.307, 6.558, 8.323], [2.994, 7.885, 6.045], [3.934, 8.072, 10.049], [2.837, 0.656, 10.244], [5.823, 3.99, 12.644], [8.932, 0.849, 6.862], [2.588, 6.455, 11.743], [9.318, 9.075, 5.544], [3.603, 5.219, 7.123], [0.397, 2.699, 7.114], [4.455, 2.186, 7.509], [5.073, 0.924, 6.672], [5.928, 5.456, 11.955], [2.195, 5.218, 14.8], [5.297, 2.321, 8.908], [10.45, 8.149, 7.652], [1.056, 3.74, 8.223], [6.063, 9.446, 13.947], [9.045, 8.014, 8.481], [8.076, 9.159, 7.903], [2.421, 5.364, 24.335], [0.496, 6.978, 18.809], [9.416, 5.364, 24.332], [9.407, 8.089, 19.42], [4.21, 7.199, 18.782], [4.248, 5.758, 20.258], [5.711, 9.335, 16.794], [7.653, 0.348, 20.184], [9.41, 2.554, 24.391], [2.415, 0.113, 24.341], [0.668, 1.405, 23.969], [0.672, 0.152, 22.385], [9.391, 3.036, 18.912], [9.423, 9.243, 22.872], [9.421, 0.115, 24.343], [0.667, 2.878, 22.583], [4.169, 6.653, 23.967], [0.679, 4.147, 18.826], [9.386, 6.731, 20.832], [5.918, 7.803, 24.394], [7.704, 5.546, 20.3], [5.914, 0.113, 24.328], [2.47, 3.104, 18.817], [7.676, 0.146, 22.385], [2.419, 3.991, 22.864], [4.242, 1.87, 18.869], [4.197, 4.458, 18.709], [5.996, 1.522, 20.543], [5.986, 2.979, 19.068], [9.413, 9.545, 20.825], [9.414, 3.989, 22.865], [7.654, 5.4, 22.385], [0.737, 5.564, 20.298], [4.12, 0.421, 20.304], [0.598, 1.661, 17.954], [5.912, 3.993, 22.868], [2.421, 2.556, 24.392], [9.423, 4.188, 20.682], [2.419, 7.806, 24.393], [9.508, 1.502, 20.253], [2.35, 9.548, 20.67], [5.836, 9.531, 20.572], [7.673, 8.124, 22.582], [7.623, 1.67, 18.582], [5.914, 5.361, 24.346], [0.245, 9.51, 18.626], [4.156, 0.144, 22.38], [2.206, 1.546, 20.164], [5.919, 9.235, 22.864], [5.911, 2.554, 24.392], [2.428, 6.729, 20.429], [4.17, 8.12, 22.574], [2.912, 2.921, 16.876], [4.164, 1.404, 23.961], [6.11, 7.972, 15.348], [4.166, 2.868, 22.566], [5.924, 4.292, 20.72], [7.668, 6.653, 23.969], [0.672, 8.124, 22.572], [0.673, 5.401, 22.38], [7.661, 2.874, 22.573], [0.649, 0.304, 20.229], [0.671, 6.657, 23.963], [2.42, 9.242, 22.866], [4.173, 5.397, 22.383], [5.768, 8.471, 18.673], [2.492, 4.252, 20.692], [4.084, 9.808, 18.632], [7.664, 1.407, 23.963], [9.424, 7.803, 24.395], [5.754, 2.987, 16.949], [7.915, 5.094, 15.989], [10.023, 9.201, 16.348], [2.428, 7.849, 14.472], [7.486, 2.647, 15.653], [9.561, 7.216, 12.542], [9.542, 3.194, 16.718], [7.106, 6.906, 13.743], [8.242, 7.647, 16.042], [4.207, 4.897, 16.307], [6.182, 6.818, 20.14], [6.218, 6.735, 17.262], [9.207, 5.943, 14.208], [0.962, 1.937, 15.109], [7.774, 9.226, 18.814], [10.74, 6.997, 15.47], [2.653, 9.201, 11.999], [7.667, 4.173, 18.776], [3.598, 10.287, 14.664], [2.346, 8.164, 18.626], [4.275, 1.039, 16.723], [2.351, 4.548, 12.754], [9.032, 3.063, 11.868]]}, "notes_on_the_results": {"known_limit": "Where our DFT code holds a lanthanide's 4f shell in the core, it uses pslibrary's PAW files with an added f projector. That projector was set by agreement with VASP, so a repeat in VASP isn't wholly independent. "}, "run_times": ["melt and quench of 2 cells with the learned potential PET-MAD, 64 runs (165 atoms): 2,588 to 6,067 s each on 4 vCPUs (AMD EPYC, Intel Xeon).", "r²SCAN relaxation in our DFT code, 128 runs (165 atoms): 529 to 2,604 s each on 16 vCPUs (AMD EPYC, Intel Xeon).", "HSE06 single point in our DFT code, 4 runs (165 atoms): 817 to 1,322 s each on 16 vCPUs (AMD EPYC, Intel Xeon)."]}